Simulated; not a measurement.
{"formula": "Ga3AlP4", "space_group": "P-43m", "property": "Seebeck coefficient against doping and temperature", "of": {"carriers": "holes"}, "method": {"name": "Boltzmann equation at a constant relaxation time, on HSE06's bands with spin–orbit coupling, as our own script fitted them to its levels and r²SCAN's", "program": "The DFT code and BoltzTraP2 26.3.1"}, "notes": ["BoltzTraP2 interpolated the bands from 174 k-points that symmetry leaves distinct, and misses further points near the edges by about 1 meV.", "Each mass is that of one parabolic band with as many holes and the same conductivity or Seebeck coefficient.", "While one sign of carrier conducts, the coefficient depends on how the relaxation time changes with energy, and not on its length. The second set of values has scattering in proportion to the density of states, which in doped crystals missed measurements by more, nearly always falling short, and sometimes had the wrong sign.", "The highest power factor is sought among the dopings of 10¹⁷ to 10²¹ per cm³ that give the coefficient the carriers' own sign, and leave the Fermi level within 0.5 eV of the gap.", "Doping only moves the Fermi level in the static crystal's bands, which is crude at 10²¹ per cm³. Phonon drag and polarons are left out, and whether the crystal can be so doped or so heated isn't calculated.", "The remaining notes are on the crystal's structure and ground state.", "The gap in r²SCAN is typically 20 to 30% too narrow, by our tests."], "caution": "Some of these results are doubtful; see the notes after them.", "structure": {"cell": {"a": 5.46}, "sites": [["Ga", "3c", 0, 0.5, 0.5], ["Al", "1a", 0, 0, 0], ["P", "4e", 0.25, 0.25, 0.25]], "relaxed_in": "r²SCAN", "starting_structure": "an ordered model of a disordered alloy, made by putting other elements into a structure from the Materials Project or the Crystallography Open Database and relaxing it with the learned potential PET-OMat"}, "values": {"net_doping_per_cm3": [1e+18, 1e+19, 1e+20, 1e+21], "seebeck_coefficient_microvolt_per_K": {"300 K": [530, 335, 163, 47], "600 K": [637, 439, 248, 89], "900 K": [693, 495, 300, 125]}, "seebeck_coefficient_with_scattering_by_density_of_states_microvolt_per_K": {"300 K": [443, 254, 108, 30], "600 K": [566, 370, 190, 59], "900 K": [631, 433, 243, 87]}, "conductivity_over_relaxation_time_1e18_per_ohm_m_s": {"300 K": [0.053, 0.53, 5.3, 55], "600 K": [0.053, 0.53, 5.4, 54], "900 K": [0.054, 0.54, 5.4, 53]}, "fermi_level_below_the_valence_band_top_eV": {"300 K": [-0.08, -0.02, 0.06, 0.25], "600 K": [-0.24, -0.12, 0.02, 0.24], "900 K": [-0.41, -0.23, -0.04, 0.23]}, "conductivity_mass_in_electron_masses": {"300 K": [0.53, 0.54, 0.53, 0.52], "600 K": [0.53, 0.53, 0.53, 0.52], "900 K": [0.53, 0.53, 0.53, 0.53]}, "seebeck_mass_in_electron_masses": {"300 K": [1.3, 1.3, 1.5, 1.6], "600 K": [1.5, 1.5, 1.6, 1.6], "900 K": [1.6, 1.6, 1.6, 1.6]}, "highest_power_factor_over_relaxation_time_1e10_W_per_m_K2_s": {"300 K": 16, "600 K": 46, "900 K": 83}, "doping_at_that_power_factor_per_cm3": {"300 K": 3e+20, "600 K": 5e+20, "900 K": 9e+20}, "seebeck_coefficient_at_that_power_factor_microvolt_per_K": {"300 K": 104, "600 K": 128, "900 K": 135}, "gap_of_these_bands_eV": 2.26}, "ground_state": {"method": "r²SCAN", "program": "dft", "energy_above_hull_meV_per_atom": 3, "magnetic_order": "none"}, "notes_on_the_results": {"notes": ["The bands are r²SCAN's, corrected by a fit to HSE06's own levels at 54 k-points. Near the edges the fit misses a point that is left out of it by about 3 meV, on average.", "The bands have a gap of 2.26 eV, against a gap of 1.86 eV in r²SCAN with spin–orbit coupling.", "Within 0.3 eV of their top, the valence bands have maxima at Γ (one valley, shared by 2 bands) and at Γ (one valley, 0.09 eV lower)."], "on_the_method": {"known_error": "In our only tests with gaps over 1 eV in r²SCAN, on three oxides and TiCoSb, whose gaps reach 2.2 eV, it fell short of all 14 measured coefficients, typically by a third."}}, "run_times": {"this_property": ["r²SCAN+SOC single point with band energies, 3 runs (8 atoms, 54 k-points): from 11 s (bands at 6 k-points) to 20 s (bands at 23 k-points) on 4 vCPUs (AMD EPYC), summing to 47 s.", "r²SCAN+SOC single point with band energies, 2 runs (8 atoms, 54 k-points): 15 s (bands at 70 k-points) and 18 s (bands at 90 k-points) on 16 vCPUs (AMD EPYC).", "Gaussian-process model of a hybrid's correction to the bands, 3 runs: 1 to 2 s each on 4 vCPUs, summing to 5 s.", "HSE06+SOC single point with band energies, 2 runs (8 atoms, 32 k-points, light settings): 81 s (bands at 20 k-points) and 2.3 min (bands at 28 k-points) on 16 vCPUs (AMD EPYC).", "BoltzTraP2, band interpolation and Boltzmann transport (8 atoms, 22 bands, 174 irreducible k-points): 13 s on 4 vCPUs (AMD EPYC).", "BoltzTraP2, band interpolation and search for valleys (8 atoms, 22 bands, 174 irreducible k-points): 14 s on 4 vCPUs (AMD EPYC).", "Together these used 73 vCPU-minutes."]}}